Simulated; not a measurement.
{"formula": "NiAuF6", "space_group": "R-3", "property": "a calculation that gave no result", "of": {"calculation": "spin-polarised G₀W₀", "settings": {"start": "HSE06"}}, "method": {"name": "spin-polarised G₀W₀, for the crystal as relaxed in r²SCAN+U (U = 2.4 eV on Ni)", "program": "VASP 6.6.1"}, "notes": ["The remaining notes are on the crystal's structure and ground state.", "r²SCAN+U can choose the wrong magnetic order, or give one to a crystal that really has none."], "caution": "The crystal's structure or ground state is in some doubt; see the notes after the results.", "structure": {"cell": {"a": 4.987, "c": 13.967}, "sites": [["Ni", "3a", 0, 0, 0], ["Au", "3b", 0, 0, 0.5], ["F", "18f", 0.0029, 0.3497, 0.7488]], "relaxed_in": "r²SCAN+U (U = 2.4 eV on Ni)", "starting_structure": "a calculated one, made by putting other elements into a structure from the Materials Project or the Crystallography Open Database and relaxing it with the learned potential PET-OMat"}, "ground_state": {"method": "r²SCAN+U", "program": "our DFT code", "energy_above_hull_meV_per_atom": 48, "magnetic_order": "ferrimagnetic"}, "notes_on_the_results": {"notes": ["In the starting functional the electrons settled in another magnetic state.", "The remaining notes are on the crystal's structure and ground state.", "A distortion to a lower symmetry strains the crystal by up to 2.9% and shifts atoms by up to 0.08 Å, which is averaged out in the structure that is given.", "The crystal has moments on Au, which has no U, and in our tests on such compounds the gap in r²SCAN+U was typically a third of HSE06's."]}, "run_times": {"this_calculation": ["VASP, G₀W₀@HSE06 quasiparticle energies with ground states in r²SCAN+U and HSE06 (8 atoms, 2×2×2 k-mesh, 272 bands, 100 eV screening cutoff, spin-polarised): 13 min on 16 vCPUs (AMD EPYC)."]}}